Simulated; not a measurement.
{"formula": "Sr15Pd5O24", "space_group": "C2", "property": "magnetic ground state among collinear orders", "method": {"name": "r²SCAN", "program": "dft", "known_error": "On insulators without a U in our tests, it told rightly whether a magnet has a net moment or is an antiferromagnet in 124 of 135, missed measured ordered moments by 0.4 μB on average, and gave an order to 9 of 22 that really have none. Its competing phases and elements may have used any of our builds. Put on one zero, their energies agreed within 0.13 meV per atom in nine of ten, but about one magnetic run in fifty ended in another state."}, "notes": ["The moments are spins alone, and a site's is that within a sphere whose radius is about 0.4 of its atom's shortest bond.", "A label such as Pd1 counts that element's sites, in the structure's order."], "caution": "Some of these results are doubtful; see the notes after them.", "values": {"magnetic_order": "antiferromagnetic", "kind_of_order_is_decided_in_this_method": true, "net_moment_μB_per_formula_unit": 0.0, "site_moments_μB": {"Pd1": [1.18, -1.18], "O1": [0.13, -0.13], "O5": [0.11, -0.11], "O9": [0.12, -0.12]}, "list_of_orders": [{"order": "spins opposed in half of the Pd1–Pd1 pairs at 6.84 Å and all at 13.67 Å", "energy_meV_per_magnetic_atom": -2.0}, {"order": "spins opposed in half of the Pd1–Pd1 pairs at 6.84 Å and none at 13.67 Å", "energy_meV_per_magnetic_atom": -1.9}, {"order": "the ground state's order (spins opposed in all of the Pd1–Pd1 pairs at 6.84 Å and all at 13.67 Å)", "energy_meV_per_magnetic_atom": -1.6}, {"order": "spins opposed in all of the Pd1–Pd1 pairs at 6.84 Å and none at 13.67 Å", "energy_meV_per_magnetic_atom": -1.5}, {"order": "parallel spins", "energy_meV_per_magnetic_atom": 0}]}, "structure": {"cell": {"a": 9.665, "b": 9.69, "c": 13.671, "beta": 90.2}, "sites": [["Sr", "2a", 0, 0, 0], ["Sr", "2a", 0, 0.3679, 0], ["Sr", "2b", 0, 0.0091, 0.5], ["Sr", "4c", 0.0031, 0.8697, 0.2493], ["Sr", "4c", 0.0039, 0.2392, 0.256], ["Sr", "4c", 0.1818, 0.5493, 0.3202], ["Sr", "4c", 0.1831, 0.6847, 0.5639], ["Sr", "4c", 0.1833, 0.5541, 0.8151], ["Sr", "4c", 0.186, 0.684, 0.0666], ["Pd", "2b", 0, 0.3703, 0.5], ["Pd", "4c", 0.2479, 0.3693, 0.6233], ["Pd", "4c", 0.2493, 0.8688, 0.8741], ["O", "4c", 0.0673, 0.4712, 0.6441], ["O", "4c", 0.0708, 0.4743, 0.157], ["O", "4c", 0.071, 0.7629, 0.9046], ["O", "4c", 0.0725, 0.7652, 0.4038], ["O", "4c", 0.1313, 0.2038, 0.5842], ["O", "4c", 0.1372, 0.1968, 0.0898], ["O", "4c", 0.1363, 0.0405, 0.8376], ["O", "4c", 0.1399, 0.0401, 0.3394], ["O", "4c", 0.2353, 0.4316, 0.4822], ["O", "4c", 0.2388, 0.8024, 0.7323], ["O", "4c", 0.242, 0.4352, 0.9829], ["O", "4c", 0.2469, 0.8045, 0.2341]], "relaxed_in": "r²SCAN", "starting_structure": "a calculated one from the Alexandria database"}, "ground_state": {"method": "r²SCAN", "program": "dft", "energy_above_hull_meV_per_atom": 21}, "notes_on_the_results": {"notes": ["By their coarse meshes of k-points, the list's energies can be several meV off.", "Another structure of this formula, one from the Materials Project in space group C2 too but with its atoms arranged differently, lies 18 meV per atom below the crystal.", "Spins are opposed in all of the Pd1–Pd1 pairs at 6.84 Å and in none at 9.66 Å. With its spins parallel, the net moment is 2.00 μB per formula unit, which counts the spin outside the spheres too.", "This is the lowest state found from seven collinear starts. The list's distances and energies, per magnetic atom, are from rougher runs with fewer k-points, on the structure relaxed from parallel spins. With the full k-points, and relaxed only where that promised a gain, this state lies 1.6 meV per magnetic atom below parallel spins. Relaxing this order promised next to no gain, so its structure is the one to which the parallel start relaxed. The order that is lowest in the list ends 0.3 meV per magnetic atom above this one. The list leaves out further states, from 0.0 up. The atoms that count as magnetic here are 1/5 of the Pd.", "Other spin states of Pd were relaxed from the one that is given, of a net 2 μB per Pd, with any net moment held. They kept its symmetry, so another distortion could lower them. The state without spin polarisation lies 77 meV per Pd higher.", "Without a U, the gap in r²SCAN of a compound with moments on an open d shell can be several times too narrow."]}}